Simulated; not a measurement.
{"step": "CH3C* → CH3* + C*", "face": "Rh(211)", "about": "Part of a network of reactions for the thermal atomic layer deposition of Rh on itself. The slab was cut from the crystal at rev-vdW-DF2's lattice (a = 3.811 Å), and is 8.4 Å thick, with its lowest 50% of atoms held. It has (111) terraces three atoms wide, between (100) steps. In rev-vdW-DF2's tests of this slab with Cl, CO and an adatom, a finer k-mesh than the energies' moved an energy of adsorption by up to 0.02 eV (1.3%), a wider cell (where the site was the same) by 0.006 eV (0.4%), and more held layers by 0.03 eV (1.7%), where the percentages are of those energies' mean size. The clean slab has no moment in rev-vdW-DF2, but r²SCAN+rVV10 has a magnetic state that is 2 meV an atom lower, which isn't used.", "method": "Plane-wave PAW DFT in our DFT code. rev-vdW-DF2 made the structures and vibrations, from starts that learned potentials proposed, and r²SCAN+rVV10, optB88-vdW and RPBE are single points on those structures. optB88-vdW is close kin to rev-vdW-DF2, so their agreement shows little, and RPBE has no dispersion, so it binds large fragments too weakly. A star marks what is adsorbed. Each fragment is alone in its cell on a clean face, where a film that grows is crowded and rough. Energies are electronic, with no zero-point energy unless they say so. The slab is Rh72, with its lowest 36 atoms held, in a cell of 1.07 nm² by 25 Å, with a dipole correction. Its k-mesh is 2×2 shifted for structures and 3×3 for energies, which are extrapolated from a Gaussian smearing of 0.2 eV. Each energy had a search for lower electronic states. rev-vdW-DF2's also tested for a magnet, and the other methods have spin only where it found one. Wavenumbers are with the slab held still, so by the reduced mass the stretch of a bond to one of its atoms is too low, by up to about half where that atom is much the lighter. Reactants and products are each at their lowest found, and apart, from runs that aren't among those timed here. Atoms count as bonded within 1.22 times the sum of their covalent radii plus 0.1 Å, and hollows of different stacking aren't told apart.", "search": "The learned potential PET-MAD began 18 scans and 40 guesses with the bonds half made, and refined the lowest, which it also tried at 24 other places. Another learned potential climbed from 32 copies of the lowest tops. DFT tried 4 of the lowest paths, and a lower one may exist. Moves between sites and conformers are taken to be faster than the step. One calculator jumped between all these structures, which is the likely cause of any warning on its trajectory's energy.", "known_errors": ["Against 15 barriers of small molecules on Ru, Rh, Ir and NiAl, derived from measurements (three are those of functionals that match molecular beams, one of them RPBE), the mean absolute error was 0.41 eV (46% of the mean size) in rev-vdW-DF2, 0.50 (55%) in r²SCAN+rVV10, 0.35 (39%) in optB88-vdW and 0.16 (18%) in RPBE. On average rev-vdW-DF2 put the 7 from the gas 0.56 eV (77%) too low, the 5 splittings on the surface 0.29 eV (31%) too low and the 3 recombinations 0.28 eV (22%) too high. In rev-vdW-DF2, 29 differences between them of over 0.2 eV (0.87 on average) were 58% off, and 86% had the right sign. So rev-vdW-DF2 missed our pass mark (0.2 eV and 25%, with differences under 50% off and 85% right in sign). RPBE met it. Trends between faces are barely tested. No measured case had a halogen, a precursor or a large ligand, or was on Mo or a silicide.", "A random 162 steps were searched again on PET-MAD alone, about three times as hard and from another seed. In rev-vdW-DF2 its top was over 0.1 eV lower (about 14% of a typical barrier) in 24, and that much higher in 11. Only 10 of the lower ones were converged saddles that lead to the products, and those were at most 0.5 eV lower.", "As a test of the program alone, VASP made r²SCAN+rVV10 single points on the same structures for 1099 steps of smaller fragments without spin. Its barriers differed from our DFT code's by a mean 0.004 eV (0.6% of their mean size), and by at most 0.03."], "outcome": "The top is a saddle that was converged on DFT's forces, with a negative curvature along its mode. DFT relaxations from its two sides gave the structures before and after it. Those could stop at 0.05 eV/Å, so either may be a shelf and no true minimum.", "top_above_the_reactants_eV": {"rev-vdW-DF2": 1.26, "r²SCAN+rVV10": 1.22, "optB88-vdW": 1.36, "RPBE": 1.48, "range": "0.26 eV, 20% of their mean size (0.14 eV without RPBE)"}, "reaction_energy_eV": {"rev-vdW-DF2": 0.04, "r²SCAN+rVV10": -0.13, "optB88-vdW": 0.17, "RPBE": 0.25, "range": "0.38 eV, 258% of their mean size (0.30 eV without RPBE)", "signs": "differ"}, "rates": {"about": "By transition-state theory, at kT/h over the highest in free energy of the top and the two sides, with no tunnelling, diffusion or count of equivalent paths. Where two fragments meet, a constant is per site, and is to be multiplied by both coverages. The adsorbate's atoms vibrate harmonically on a rigid slab, with imaginary modes and those under 50 cm⁻¹ raised to that, which understates the entropy of what is loosely bound.", "°C": [200, 300, 400], "forward": {"rev-vdW-DF2_zero_point_change_to_the_top_eV": -0.09, "rev-vdW-DF2_prefactor_over_the_top_at_300_°C_per_s": "7.7e+12", "log10_rate_constant_per_s": {"rev-vdW-DF2": [0.3, 2.6, 4.2], "r²SCAN+rVV10": [0.8, 3.0, 4.5], "optB88-vdW": [-0.7, 1.7, 3.4], "RPBE": [-2.0, 0.7, 2.6], "range": [2.8, 2.3, 1.9], "range_without_RPBE": [1.5, 1.3, 1.1]}}, "backward": {"rev-vdW-DF2_zero_point_change_to_the_top_eV": 0.02, "rev-vdW-DF2_prefactor_over_the_top_at_300_°C_per_s": "8.0e+12", "log10_rate_constant_per_s": {"rev-vdW-DF2": [-0.3, 2.0, 3.7], "r²SCAN+rVV10": [-1.7, 0.9, 2.7], "optB88-vdW": [0.0, 2.3, 3.9], "RPBE": [-0.4, 1.9, 3.6], "range": [1.7, 1.4, 1.2], "range_without_RPBE": [1.7, 1.4, 1.2]}}}, "in_rev-vdW-DF2": {"apart": {"CH3C*": "C to 3 Rh", "CH3*": "C to 2 Rh; H to 1 Rh", "C*": "C to 5 Rh"}, "along_the_path": {"before": {"eV_against_the_top_on_the_structures_mesh": -1.16, "parting_C1–C2_Å": 1.52, "bonded": "C to 4 Rh"}, "top": {"eV_against_the_top_on_the_structures_mesh": 0.0, "parting_C1–C2_Å": 2.0, "bonded": "C to 5 Rh; C to 1 Rh"}, "after": {"eV_against_the_top_on_the_structures_mesh": -1.23, "parting_C1–C2_Å": 3.7, "bonded": "C to 5 Rh; C to 2 Rh; H to 1 Rh"}}, "at_the_top": {"bonds_to_the_slab_Å": {"C1–Rh(s)": [1.95, 2.0, 2.04, 2.04, 2.54], "C2–Rh(s)": [2.24]}, "own_bonds_Å": {"C2–H3": 1.1, "C2–H4": 1.1, "C2–H5": 1.1}, "bader_charge_e": -0.4, "bader_charges_e": {"C1": -0.42, "C2": -0.15, "H3": 0.07, "H4": 0.06, "H5": 0.05}, "work_function_eV": {"clean": 5.15, "with_it": 4.86}, "d_band_centre_of_the_bonded_atoms_when_clean_eV": -1.84, "largest_move_of_a_slab_atom_Å": 0.15, "wavenumbers_cm-1": "404i 102 150 222 349 451 546 698 717 1130 1358 1383 2935 3041 3057", "structure_Å": "C1 0.00 0.00 -0.11; C2 0.70 -0.42 1.72; H3 0.60 0.66 1.83; H4 1.76 -0.70 1.80; H5 0.04 -0.92 2.45; Rh(s) -0.87 -1.03 -2.26; Rh(s) -0.48 1.58 -1.30; Rh(s) 1.61 -0.14 -1.35; Rh(s) 0.20 -1.93 0.14; Rh(s) -1.99 -0.18 0.04"}}, "run_times": ["a search for a fragment's poses with the learned potential PET-MAD (77 atoms): 141 s on 16 vCPUs (AMD EPYC).", "a search for a step's saddles with the learned potential PET-MAD (77 atoms): 894 s on 16 vCPUs (AMD EPYC).", "rev-vdW-DF2 search for a saddle and its ends in our DFT code, with the learned potential PET-MAD choosing the steps, 2 runs (77 atoms): 503 to 1,060 s each on 16 vCPUs (AMD EPYC).", "rev-vdW-DF2 relaxation of a slab in our DFT code (72 atoms): 34 s on 16 vCPUs (AMD EPYC).", "rev-vdW-DF2 single point on a slab in our DFT code, with a search for lower electronic states, 3 runs (72 to 77 atoms): 25 to 363 s each on 16 vCPUs (AMD EPYC).", "r²SCAN+rVV10 single point on a slab in our DFT code, with a search for lower electronic states, 2 runs (72 to 77 atoms): 122 to 421 s each on 16 vCPUs (AMD EPYC, Intel Xeon).", "optB88-vdW single point on a slab in our DFT code, with a search for lower electronic states, 2 runs (72 to 77 atoms): 38 to 48 s each on 16 vCPUs (AMD EPYC).", "RPBE single point on a slab in our DFT code, with a search for lower electronic states, 2 runs (72 to 77 atoms): 29 to 51 s each on 16 vCPUs (AMD EPYC).", "searches for saddles and their ends with a learned potential, and not DFT (77 atoms): 35 s on one shared H100.", "rev-vdW-DF2 force constants of an adsorbate by finite differences in our DFT code (77 atoms): 812 s on 16 vCPUs (AMD EPYC)."]}